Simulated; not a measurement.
{"formula": "W3MoS8", "space_group": "P-6m2", "property": "core-level shift in X-ray photoemission", "of": {"line": "S 2p", "reference": "2H-TaS₂, in space group 194"}, "method": {"name": "r²SCAN without spin–orbit coupling, with a core electron taken out of one atom in a supercell of 108 atoms, and the valence electrons relaxed (ΔSCF). Our own script subtracts the reference crystal's result", "program": "VASP 6.6.1, with our DFT code and pydefect 0.10.1 for a charged supercell's images", "known_error": "In our tests on 31 lines of mostly covalent crystals with a gap and no oxygen or halogen, it missed the measured shifts by 0.3 eV on average, usually too high, and by about 0.9 in diamond, AlN and ZnS, while in ionic oxides most shifts were about 1 eV too high."}, "notes": ["The hole leaves the supercell charged. The screening part includes a correction of −0.07 eV for its periodic images, with the electrons' permittivity of 5.5 to 13.6 that our DFT code gives in r²SCAN.", "Counted from the valence band's top, as the known error's measurements of such crystals are too, a shift tells as much of that top as of the atom's charge. Counted from the Fermi level, as most spectra are, the line would lie higher by up to that top's real distance from the conduction band. The top is r²SCAN's, whose error differs between kinds of state, so a small shift between two crystals with unlike tops may be the functional's.", "The sites of S are numbered as the structure lists them, and a value without a site is the mean over its atoms.", "A positive shift is a higher binding energy than the reference's. The initial-state part is from the level's depth in the ground state, and the screening part is positive where the hole is screened less well than in the reference. Satellites, vibrations and surfaces are left out.", "The level's depth is from the crystal's own cell, and the screening part from two runs of the supercell with the same settings, with the hole and without. There the hole's atom is a species of its own, and the others may have softer PAW files.", "The reference was calculated at its measured structure."], "caution": "The crystal's structure or ground state is in some doubt; see the notes after the results.", "values": {"binding_energy_from_the_valence_band_top_eV": 162.05, "binding_energy_shift_eV": 1.24, "initial_state_part_eV": 0.91, "screening_part_eV": 0.33, "binding_energy_from_the_valence_band_top_by_site_eV": {"S1": 162.09, "S2": 162.09, "S3": 162.09, "S4": 161.96}, "binding_energy_shift_by_site_eV": {"S1": 1.28, "S2": 1.28, "S3": 1.28, "S4": 1.15}, "initial_state_part_by_site_eV": {"S1": 0.91, "S2": 0.91, "S3": 0.91, "S4": 0.94}, "screening_part_by_site_eV": {"S1": 0.37, "S2": 0.37, "S3": 0.37, "S4": 0.21}, "counted_from": "the valence band's top", "reference_counted_from": "the Fermi level"}, "structure": {"cell": {"a": 3.171, "c": 24.954}, "sites": [["W", "1a", 0, 0, 0], ["W", "2h", "1/3", "2/3", 0.2503], ["Mo", "1b", 0, 0, 0.5], ["S", "2g", 0, 0, 0.1877], ["S", "2g", 0, 0, 0.3129], ["S", "2h", "1/3", "2/3", 0.0626], ["S", "2h", "1/3", "2/3", 0.4376]], "relaxed_in": "r²SCAN+rVV10", "starting_structure": "an ordered model of a disordered alloy, made by putting other elements into a structure from the Materials Project or the Crystallography Open Database and relaxing it with the learned potential PET-OMat"}, "ground_state": {"method": "r²SCAN+rVV10", "program": "our DFT code", "energy_above_hull_meV_per_atom": 0, "magnetic_order": "none"}, "notes_on_the_results": {"notes": ["In r²SCAN, whose gaps are usually too narrow, the hole at S4 pulls an empty level down to the valence band, and 0.1 electrons fall into it. That makes the energy less sure than usual. If a real hole does so too, its line has satellites, and this is the energy of its best screened part.", "The remaining notes are on the crystal's structure and ground state.", "At its size, the gap in r²SCAN+rVV10 is typically 20 to 40% too narrow, by our tests, and can be under half the real one."]}, "run_times": {"this_property": ["Our DFT code, r²SCAN DFPT permittivity and Born charges with their ground state (12 atoms, 242 k-points, 242-point k-mesh for the density and further k-points of its own for the field's response): 30 s on 16 vCPUs (AMD EPYC).", "pydefect, image-charge correction: 2 s on 4 vCPUs (AMD EPYC).", "Its runs, timed or not, include those on its reference."]}}